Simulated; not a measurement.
{"property": "adsorption energy", "adsorbate": "BCl3", "adsorbate_name": "boron trichloride", "adsorbate_formula": "BCl3", "surface": "TiN(111), with a full layer of F in the places of the next N", "series": ["Adsorption of BCl3 on TiN(111), changing how the surface is ended"], "definition": "The energy of the slab with one adsorbate, less those of the relaxed clean slab and the free adsorbate, so that a negative one means binding. It has no zero-point, thermal or spin–orbit term.", "method": "Plane-wave PAW DFT, with a dipole correction and Gaussian smearing of 0.2 eV, extrapolated to none. r²SCAN+rVV10 relaxed the slabs at a cutoff of 570 eV with a shifted 2×2 mesh, and their energies are single points with a shifted 3×3 mesh. rev-vdW-DF2 and vdW-DF2 each relaxed the lowest structure and its references again, with no search of its own (so a looser form may be lower in it) and with the slab scaled to its own lattice, at 510 eV (570 for vdW-DF2). The free adsorbate is in a box, at Γ with 0.01 eV of smearing. The DFT code's cutoffs are the middle of a smooth edge, and its single points have its search for lower electronic states. The slab's runs have no spin.", "slab": "The slab was cut from the bulk crystal, with 7 atomic layers, of which 4 are Ti. The lowest 3 are held at the bulk's places. A held layer of O covers its back. Its cell has 48 Ti, 36 N, 12 F and 12 O, and one adsorbate on one side, which is 1.08 per nm².", "search": "The learned potential PET-MAD with D3 and another learned potential proposed poses from 208 starts and 48 further moves. DFT took a few steps in 10 trials, and went on to relax 4. The search was for the whole molecule, and didn't look for its reactions, whose products may lie much lower. Starts were put in contact, so a barrier may lie between the gas and a structure here.", "known_errors": "This sort of face wasn't checked against measurements. On others r²SCAN+rVV10 mostly bound small adsorbates too strongly, with mean errors of 23% for atoms, radicals and CO on bare metals, 31% for other molecules there and 41% on bare conducting compounds. Against the RPA on its own structures, on Cu, Ru, Mo and TiN, r²SCAN+rVV10 bound molecules more strongly by 0.42 eV on average (44%, in 38 cases), and atoms and radicals by 0.45 eV (12%, in 17). rev-vdW-DF2 did so by 21% and 13%. In 70 random cases, two searches that were at least as thorough as this one differed by over 0.05 eV in five (by up to 1.2 eV, or about 50%), and in a sixth only one of them found a minimum with the molecule whole. So a lower structure is missed in a few per cent or more. In 25 cases, 1.3 to 2 times the area moved the energy by 0.02 eV on average (1%), and 0.19 at most. On ten metallic faces two more held layers moved CO's and O's energies by 0.06 eV on average (2%), and by 0.13 at most.", "notes": ["The full, ordered layer is an idealised ending."], "adsorption_energy_eV": {"r²SCAN+rVV10": -0.36, "rev-vdW-DF2": -0.29, "vdW-DF2": -0.34}, "agreement": "The 3 functionals agree on the sign. They span 0.07 eV, or 19% of r²SCAN+rVV10's value.", "in_r²SCAN+rVV10": {"geometry": {"about": "A bond here is a distance within 0.4 Å of the sum of two covalent radii, or 0.3 Å with H.", "binding": "No atom of it is within bonding distance of the surface, and it has no ordinary hydrogen bond.", "pair_that_comes_nearest_to_a_bond_ang": {"adsorbate Cl to surface Ti": 4.09}, "height_of_its_lowest_Cl_over_the_outermost_F_ang": 2.85, "its_most_changed_bonds_free_and_adsorbed_ang": {"B–Cl": [[1.739, 1.74], [1.739, 1.74], [1.739, 1.739]]}, "largest_move_in_the_slab_but_for_H_ang": {"F": 0.01}, "shortest_distance_to_its_periodic_images_ang": 7.88}, "parts_of_the_energy_eV": {"straining_the_slab": 0.0, "straining_the_adsorbate": 0.0, "joining_the_two_in_those_shapes": -0.36}, "rVV10's_term_within_the_whole_eV": -0.28, "bader_charges_e": {"net_on_the_adsorbate's_atoms": 0.02}, "dipole_of_the_free_adsorbate_debye": 0.0, "work_function_clean_and_covered_eV": [4.33, 4.33], "d_band_centre_of_the_clean_site_from_the_fermi_level_eV": {"Ti": 0.68}, "vibrations": {"about": "Harmonic and unscaled. The slab is fixed. Modes against the surface are rough, and those under 100 cm⁻¹ aren't listed.", "free_per_cm": [956, 953, 471, 455, 254, 254], "adsorbed_per_cm": [947, 944, 470, 452, 255, 254], "change_of_zero_point_energy_on_adsorption_eV": 0.01}, "structure": {"about": "In Å, from the slab's nearest atom, with z along the outward normal.", "cell_ang": [[10.347, 0.0, 0.0], [-5.174, 8.961, 0.0], [0.0, 0.0, 30.0]], "adsorbate": ["B -3.45 0.00 2.82", "Cl -4.33 1.50 2.79", "Cl -4.32 -1.51 2.86", "Cl -1.71 0.00 2.79"], "nearest_atoms_of_the_slab": ["F 0.00 0.00 0.00", "F -5.19 2.99 0.00", "F -5.18 -2.99 0.00", "F -2.63 -1.50 -0.05", "F -5.17 -0.03 -0.05", "F -2.61 1.48 -0.12", "Ti -4.40 1.50 -1.30", "Ti -1.69 -0.06 -1.30", "Ti -4.35 -1.54 -1.31", "F 0.00 2.96 -0.04"]}}, "as_the_other_functionals_relaxed_it": {"rev-vdW-DF2": {"lattice_longer_by_percent": 0.1, "distance_from_its_Cl_to_Ti_ang": 4.22}, "vdW-DF2": {"lattice_longer_by_percent": 2.5, "distance_from_its_Cl_to_Ti_ang": 4.23}}, "orbital_levels_from_the_vacuum_eV": {"about": "An empty level within 1.2 eV of the vacuum is left out.", "r²SCAN+rVV10": {"free_adsorbate": {"highest_filled": -8.0, "lowest_empty": -2.4}}}, "runs_below": "They are those on the slab with its adsorbate, and any that ran out of memory. The references' had like inputs, and are left out with their warnings. The first steps were stopped after six on purpose, which the DFT code can call a failure.", "run_times": ["relaxations with a learned potential, and not DFT (112 atoms): 18 s on one shared H100.", "search for poses with the learned potential PET-MAD-S 1.6.0 and D3 (112 atoms): 980 s on 16 vCPUs (AMD EPYC).", "r²SCAN+rVV10 first steps from several poses in the DFT code, 3 runs (112 atoms): 542 to 1,174 s each on 8 vCPUs (Intel Xeon).", "r²SCAN+rVV10 relaxation, 2 runs (112 atoms): 95 to 352 s each on 8 vCPUs (Intel Xeon).", "r²SCAN+rVV10 forces at displaced structures, for vibrations, in the DFT code (112 atoms): 2,146 s on 8 vCPUs (AMD EPYC).", "run in the DFT code that needed more memory, 2 runs: 670 to 920 s each on 8 vCPUs (AMD EPYC).", "r²SCAN+rVV10 single point (112 atoms): 439 s on 16 vCPUs (Intel Xeon).", "r²SCAN+rVV10 single point, 3 runs (112 atoms): 563 to 805 s each on 8 vCPUs (AMD EPYC, Intel Xeon).", "rev-vdW-DF2 relaxation (112 atoms): 236 s on 8 vCPUs (Intel Xeon).", "rev-vdW-DF2 single point (112 atoms): 228 s on 8 vCPUs (Intel Xeon).", "vdW-DF2 relaxation (112 atoms): 413 s on 8 vCPUs (Intel Xeon).", "vdW-DF2 single point (112 atoms): 181 s on 8 vCPUs (AMD EPYC)."]}